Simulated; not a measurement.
{"formula": "ZrCuGeAs", "space_group": "P4/nmm", "property": "Seebeck coefficient against doping and temperature", "of": {"carriers": "holes"}, "method": {"name": "Boltzmann equation at a constant relaxation time, on HSE06's bands with spin–orbit coupling, as our own script fitted them to its levels and r²SCAN's", "program": "The DFT code and BoltzTraP2 26.3.1", "known_error": "In our tests on five undoped semimetals at 300 K, it had the wrong sign in two, and missed the measured coefficients by 8 to 79 μV/K, while it gave another, Fe₂VAl, a false gap of about 1 eV. In later tests with the DFT code on ScAs and WSi₂, whose bands overlap by over 1 eV, it had the right signs, and missed their small coefficients by up to 7 μV/K. Our only test on a doped crystal whose bands overlap by over 0.1 eV in r²SCAN was Cu₃SbSe₄, which is really a semiconductor, and there it missed measured coefficients by up to 370 μV/K."}, "notes": ["BoltzTraP2 interpolated the bands from 690 k-points that symmetry leaves distinct, and misses further points near the edges by about 15 meV.", "Each mass is that of one parabolic band with as many holes and the same conductivity or Seebeck coefficient. Those are of the holes alone, and count the undoped crystal's own among them.", "The values without an axis are for grains of all orientations side by side.", "While one sign of carrier conducts, the coefficient depends on how the relaxation time changes with energy, and not on its length. The second set of values has scattering in proportion to the density of states, which in doped crystals missed measurements by more, nearly always falling short, and sometimes had the wrong sign. Among undoped semimetals it had the measured sign in CoSi, NbP, NbAs, TaAs and ScAs, but on r²SCAN's bands not in Fe₂VAl.", "Doping only moves the Fermi level in the static crystal's bands, which is crude at 10²¹ per cm³. Phonon drag and polarons are left out, and whether the crystal can be so doped or so heated isn't calculated."], "caution": "Some of these results are doubtful; see the notes after them.", "values": {"seebeck_coefficient_microvolt_per_K": null}, "structure": {"origin_choice": 2, "cell": {"a": 3.711, "c": 9.67}, "sites": [["Zr", "2c", 0.25, 0.25, 0.2733], ["Cu", "2a", 0.75, 0.25, 0], ["Ge", "2b", 0.75, 0.25, 0.5], ["As", "2c", 0.25, 0.25, 0.8263]], "relaxed_in": "r²SCAN", "starting_structure": "a calculated one from the Materials Project"}, "ground_state": {"method": "r²SCAN", "program": "dft", "energy_above_hull_meV_per_atom": 2, "magnetic_order": "none"}, "notes_on_the_results": {"notes": ["The interpolation misses further points near the edges by about 15 meV, which is more than our check allows. So the figures are only a guide, and aren't counted as this crystal's values.", "The bands are r²SCAN's, corrected by a fit to HSE06's own levels at 52 k-points. Near the edges the fit misses a point that is left out of it by about 6 meV, on average.", "The bands have an overlap of 0.56 eV, against an overlap of 0.54 eV in r²SCAN with spin–orbit coupling. A narrow gap or an overlap can change much with the method, and these results with it.", "Within 0.3 eV of their top, the valence bands have maxima at a point near k = (0.17, 0.16, 0.5) (4 valleys) and at a point near k = (0.19, 0.19, 0.06) (8 valleys, 0.17 eV lower). Here k is in the reciprocal axes of the conventional cell. Valleys with a barrier of under 15 meV between them count as one.", "If the real crystal has a gap, even HSE06 may leave it too narrow or closed, since the structure was relaxed without one, which can move the bonds that set it.", "The undoped crystal's own electrons and holes change the coefficient by 10 μV/K or more up to 10²¹ per cm³ at 300 K, up to 10²¹ at 600 K and up to 10²¹ at 900 K, and the second set's often at heavier doping and lower temperature too. Those values, of which some even have their sign reversed, hang on the overlap, and on giving electrons and holes the same relaxation time.", "The undoped values hang on the overlap, and the coefficient above all on the assumption that electrons and holes have the same relaxation time. At 300, 600 and 900 K the two sets disagree even in its sign, so the bands alone don't settle it.", "The highest power factor is sought among the dopings of 10¹⁷ to 10²¹ per cm³ that give the coefficient the carriers' own sign, and leave the Fermi level within 0.5 eV of the overlap. At 300, 600 and 900 K it is still rising at one of those limits. At 300, 600 and 900 K its coefficient is under 100 μV/K in size, so the carriers' own conduction of heat would leave a poor thermoelectric."]}, "run_times": {"this_property": ["r²SCAN+SOC single point with band energies, 13 runs (8 atoms, 384 k-points): from 11 s (bands at 22 k-points) to 28 s (bands at 85 k-points) on 16 vCPUs (AMD EPYC), summing to 4.2 min.", "Gaussian-process model of a hybrid's correction to the bands, 4 runs: 2 to 3 s each on 4 vCPUs (AMD EPYC), summing to 10 s.", "HSE06+SOC single point with band energies, 3 runs (8 atoms, 36 k-points, light settings): from 5.6 min (bands at 12 k-points) to 9.4 min (bands at 18 k-points) on 16 vCPUs (AMD EPYC), summing to 22 min.", "BoltzTraP2, band interpolation and Boltzmann transport (8 atoms, 7 bands, 690 irreducible k-points): 25 s on 4 vCPUs (AMD EPYC).", "BoltzTraP2, band interpolation and search for valleys (8 atoms, 7 bands, 690 irreducible k-points): 22 s on 4 vCPUs (AMD EPYC).", "Together these used 6.9 vCPU-hours."]}}